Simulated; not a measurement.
{"formula": "LaNiRhSi2", "space_group": "P4/nmm", "property": "relaxed structure and formation energy", "method": {"name": "r²SCAN", "program": "dft", "known_error": "On alloys and other crystals with few anions or none in our tests, it missed measured formation enthalpies by 0.05 eV per atom and volumes by 1.5% on average. Its competing phases and elements may have used one too. Put on one zero, their energies agreed within 0.13 meV per atom in nine of ten, but about one magnetic run in fifty ended in another state."}, "notes": ["A learned potential took the relaxation's first steps, and DFT finished it. No distortion of lower symmetry was looked for, except any that an order of spins or orbitals brings, so the crystal may be unstable against one.", "The hull is built from a list of measured and predicted phases of these elements, in the same method. Most of those were relaxed by a learned potential and then loosely by DFT, which in a few left the potential's cell as it was.", "In our tests the cohesive energies of 22 transition metals missed by 0.4 eV per atom on average, and a compound carries its elements' errors in proportion.", "The states at the Fermi level are averaged over about 0.1 eV.", "A label such as Si1 counts that element's sites, in the structure's order.", "The formation energy is relative to double hcp La, ferromagnetic fcc Ni, fcc Rh and diamond Si.", "Our list of phases has no other structure of this formula, so none was compared."], "values": {"formation_energy_eV_per_atom": -0.976, "energy_above_hull_meV_per_atom": 0, "cohesive_energy_eV_per_atom": 5.65, "band_gap_eV": 0.0, "states_at_fermi_level_per_eV_per_atom": 0.35, "unenhanced_sommerfeld_coefficient_mJ_per_K2_per_mol_of_atoms": 0.83, "density_g_per_cm3": 7.1, "volume_Å3_per_atom": 16.69, "magnetic_order": "none", "dimensions_of_bonding": 3, "is_polar": false, "nearest_neighbours_Å": {"Ni–Si": 2.37, "Rh–Si": 2.42, "La–Si": 3.12}, "neighbours": {"La": "8 Si (4 at 3.12 and 4 at 3.19 Å), 4 Ni at 3.13 Å and 4 Rh at 3.31 Å", "Ni": "5 Si (4 at 2.37 and 1 at 2.48 Å) and 4 La at 3.13 Å", "Rh": "4 Si at 2.42 Å, 4 Rh at 2.91 Å and 4 La at 3.31 Å", "Si1": "4 Ni at 2.37 Å, 4 Si at 2.91 Å and 4 La at 3.12 Å", "Si2": "4 Rh at 2.42 Å, 1 Ni at 2.48 Å and 4 La at 3.19 Å"}, "shortest_distances_of_other_pairs_Å": {"Ni–Ni": 3.74}, "lowest_mixture_of_other_formulas": [{"formula": "LaNi2Si2", "space_group": "I4/mmm", "share_of_atoms": 0.5, "formation_energy_eV_per_atom": -0.778, "structure_is_from": "the Materials Project"}, {"formula": "LaRh2Si2", "space_group": "I4/mmm", "share_of_atoms": 0.5, "formation_energy_eV_per_atom": -1.129, "structure_is_from": "the Materials Project"}], "energy_above_that_mixture_meV_per_atom": -22}, "structure": {"origin_choice": 2, "cell": {"a": 4.111, "c": 9.875}, "sites": [["La", "2c", 0.25, 0.25, 0.2624], ["Ni", "2c", 0.25, 0.25, 0.6193], ["Rh", "2a", 0.75, 0.25, 0], ["Si", "2b", 0.75, 0.25, 0.5], ["Si", "2c", 0.25, 0.25, 0.8708]], "relaxed_in": "r²SCAN", "before_relaxation": {"source": "a guess, made by putting other elements into another crystal's structure, and relaxing or resizing it with learned potentials", "space_group": "P4/nmm", "origin_choice": 2, "cell": {"a": 4.115, "c": 9.838}, "sites": [["La", "2c", 0.25, 0.25, 0.2621], ["Ni", "2c", 0.25, 0.25, 0.6193], ["Rh", "2a", 0.75, 0.25, 0], ["Si", "2b", 0.75, 0.25, 0.5], ["Si", "2c", 0.25, 0.25, 0.8694]]}}, "notes_on_the_results": {"notes": ["The relaxed crystal is itself among the listed phases, one built by analogy with a form of LaNiRhSn₂.", "No lower state came from starting with parallel or opposed spins."]}, "run_times": {"relaxation_and_ground_state": ["The learned potential PET-OMat, first guess at the structure, which DFT may not use (10 atoms): 8 s on 4 vCPUs (Intel Xeon).", "r²SCAN single point, 10 runs: from 9 s (10 atoms, 196 k-points, light settings) to 30 s (20 atoms, 98 k-points, spin-polarised, light settings) on 4 vCPUs (AMD EPYC), summing to 2.9 min.", "r²SCAN single point, 2 runs (20 atoms, 108 k-points, spin-polarised, light settings): 18 s each on 16 vCPUs (AMD EPYC).", "r²SCAN relaxation (10 atoms, 256 k-points, 6 steps): 9 s on 16 vCPUs (AMD EPYC).", "r²SCAN single point with band energies (10 atoms, 256 k-points, bands at 148 k-points): 12 s on 16 vCPUs (AMD EPYC).", "Together these used 27 vCPU-minutes."]}}